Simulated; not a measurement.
{"formula": "C16H28CuN2O10S4", "space_group": "P-1", "property": "Bader charges", "method": {"name": "r²SCAN+rVV10, with Bader's analysis of the density", "program": "our DFT code", "known_error": "In our tests on over 100 crystals, our DFT code's and VASP's mean charges of an element differed by 0.01 e in the median, and by about 0.3 e at most, in perchlorates, where our DFT code's match a calculation with all the electrons."}, "notes": ["Sites are numbered by element in the order of the structure's list, and are given only where an element's atoms differ by 0.05 e or more.", "A Bader charge is not an oxidation state: in a salt it's usually smaller, and in an alloy it also counts how the atoms share the space.", "Our own script averages the atoms' charges, and gives any maximum of the density on a bond between two like atoms of a non-metal or metalloid to those atoms.", "The remaining notes are on the crystal's structure and ground state.", "Without a U, the gap in r²SCAN+rVV10 of a compound with moments on an open d shell can be several times too narrow.", "r²SCAN+rVV10 can choose the wrong magnetic order, or give one to a crystal that really has none."], "caution": "The crystal's structure or ground state is in some doubt; see the notes after the results.", "values": {"mean_charges_e": {"N": -1.12, "H": 0.24, "Cu": 0.71, "C": 0.48, "O": -1.23, "S": -0.13}, "charges_of_unlike_sites_e": {"H1": 0.07, "H2": 0.02, "H3": 0.64, "H4": 0.04, "H5": 0.04, "H6": 0.03, "H7": 0.04, "H8": 0.63, "H9": 0.52, "H10": 0.5, "H11": 0.67, "H12": 0.07, "H13": 0.1, "H14": 0.05, "C1": 0.02, "C2": 0.28, "C3": 0.01, "C4": 0.78, "C5": 0.02, "C6": 1.69, "C7": 0.73, "C8": 0.27, "O1": -1.25, "O2": -1.27, "O3": -1.21, "O4": -1.2, "O5": -1.24, "S1": -0.16, "S2": -0.11}, "mean_basin_volumes_Å3": {"N": 10.2, "H": 4.6, "Cu": 13.6, "C": 7.2, "O": 17.4, "S": 27.9}}, "structure": {"cell": {"a": 5.978, "b": 8.368, "c": 12.466, "alpha": 104.36, "beta": 95.11, "gamma": 107.19}, "sites": [["N", "2i", 0.2644, 0.3694, 0.817], ["H", "2i", -0.0088, 0.4361, 0.7433], ["H", "2i", -0.0077, 0.0589, 0.6737], ["H", "2i", 0.0015, 0.6614, 0.6465], ["H", "2i", 0.0985, 0.7177, 0.1801], ["H", "2i", 0.1045, 0.3456, 0.5539], ["H", "2i", 0.1044, 0.1312, 0.4962], ["H", "2i", 0.2188, 0.8684, 0.3876], ["H", "2i", 0.2036, 0.8261, 0.7302], ["H", "2i", 0.3, 0.4685, 0.8922], ["H", "2i", 0.2941, 0.2651, 0.8392], ["H", "2i", 0.3399, 0.7448, 0.5825], ["H", "2i", 0.384, 0.5376, 0.207], ["H", "2i", 0.417, 0.547, 0.7301], ["H", "2i", 0.4189, 0.1696, 0.651], ["Cu", "1a", 0, 0, 0], ["C", "2i", 0.0334, 0.8272, 0.3472], ["C", "2i", 0.0136, 0.3193, 0.7601], ["C", "2i", 0.134, 0.233, 0.5748], ["C", "2i", 0.3095, 0.7589, 0.0248], ["C", "2i", 0.3923, 0.2864, 0.6344], ["C", "2i", 0.434, 0.657, 0.4407], ["C", "2i", 0.4399, 0.9323, 0.1186], ["C", "2i", 0.4389, 0.4289, 0.7447], ["O", "2i", 0.1721, 0.7187, 0.6697], ["O", "2i", 0.2829, 0.5124, 0.4165], ["O", "2i", 0.3677, 0.0563, 0.8284], ["O", "2i", 0.4045, 0.6453, 0.0142], ["O", "2i", 0.4621, 0.7818, 0.5338], ["S", "2i", 0.0422, 0.7319, 0.9471], ["S", "2i", 0.3105, 0.0913, 0.1455]], "relaxed_in": "r²SCAN+rVV10", "starting_structure": "a measured one from the Crystallography Open Database"}, "ground_state": {"method": "r²SCAN+rVV10", "program": "our DFT code", "energy_above_hull_meV_per_atom": 136, "magnetic_order": "ferromagnetic", "kind_of_order_is_decided_in_this_method": false}, "notes_on_the_results": {"notes": ["The remaining notes are on the crystal's structure and ground state.", "Its volume ends 6% smaller than in the measured structure from which it began. The calculation leaves out thermal and zero-point expansion.", "The magnetic order is undecided, since the lowest states are too close to rank with confidence."]}, "run_times": {"this_property": ["Our DFT code, r²SCAN+rVV10 single point with Bader charges (61 atoms, 96 k-points, spin-polarised): 99 s on 16 vCPUs (AMD EPYC)."]}}